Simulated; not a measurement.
{"formula": "Ti2MnIr2AgAl2", "space_group": "P-4m2", "property": "electric field gradients and quadrupole couplings", "method": {"name": "r²SCAN", "program": "dft", "known_error": "These runs use's own PAW data, which differ from the ground state's."}, "notes": ["The gradients are for atoms at rest. Vzz is the tensor's principal value of largest size. A coupling is the size of eQVzz/h, for the isotope's tabulated quadrupole moment Q (Stone, IAEA, INDC(NDS)-0833, 2021). A site's number counts its element's sites in the structure's order.", "Spin–orbit coupling is left out, which can move the gradients at and beside Ir. In our tests it moved some heavy elements' by next to nothing, and Bi's in Bi₂Se₃ by over half."], "caution": "Some of these results are doubtful; see the notes after them.", "structure": {"cell": {"a": 4.276, "c": 6.211}, "sites": [["Ti", "2g", 0, 0.5, 0.2326], ["Mn", "1a", 0, 0, 0], ["Ir", "1b", 0.5, 0.5, 0], ["Ir", "1d", 0, 0, 0.5], ["Ag", "1c", 0.5, 0.5, 0.5], ["Al", "2g", 0, 0.5, 0.7595]], "relaxed_in": "r²SCAN", "starting_structure": "a calculated one from the Open Quantum Materials Database"}, "values": {"sites": {"Ti": {"Vzz_1e21_V_per_m2": -1.02, "asymmetry": 0.84, "isotope": "49Ti", "quadrupole_coupling_size_MHz": 6.08, "highest_NQR_line_MHz": 1.2}, "Mn": {"Vzz_1e21_V_per_m2": -0.9, "asymmetry": 0.0, "isotope": "55Mn", "quadrupole_coupling_size_MHz": 7.17, "highest_NQR_line_MHz": 2.15}, "Ir1": {"Vzz_1e21_V_per_m2": 9.9, "asymmetry": 0.0, "Vzz_axis": "along c", "isotope": "191Ir", "quadrupole_coupling_size_MHz": 195, "highest_NQR_line_MHz": 97.7}, "Ir2": {"Vzz_1e21_V_per_m2": -10.9, "asymmetry": 0.0, "Vzz_axis": "along c", "isotope": "191Ir", "quadrupole_coupling_size_MHz": 216, "highest_NQR_line_MHz": 108}, "Ag": {"Vzz_1e21_V_per_m2": 1.52, "asymmetry": 0.0}, "Al": {"Vzz_1e21_V_per_m2": -0.59, "asymmetry": 0.32, "isotope": "27Al", "quadrupole_coupling_size_MHz": 2.09, "highest_NQR_line_MHz": 0.614}}}, "ground_state": {"method": "r²SCAN", "program": "dft", "energy_above_hull_meV_per_atom": 63, "magnetic_order": "none"}, "notes_on_the_results": {"notes": ["By Löwdin's projections in the DFT code, Ir1's d orbitals hold 8.04 electrons, and dxy + dx²−y² − (dxz + dyz)/2 − dz² is −0.12, with z along the axis of Vzz; Ir2's d orbitals hold 8.16 electrons, and dxy + dx²−y² − (dxz + dyz)/2 − dz² is +0.10, with z along the axis of Vzz. These counts move charge from anions to cations, so they compare only between sites with like neighbours, and to about 0.03 electron. A positive imbalance makes Vzz more positive, but uneven p orbitals, which aren't counted, often outweigh it.", "The gradient at Ir1 and Ir2 is less sure than the known error says.", "At Ti, Mn, Ag and Al, a coarser mesh of k-points may change the gradient by up to a quarter, or by 0.04 × 10²¹ V/m² where it is small.", "Where the asymmetry is near 1, Vzz's sign and axis say little."]}, "run_times": {"this_property": ["r²SCAN single point with electric field gradients (8 atoms, 3,528 k-points): 57 s on 4 vCPUs (Intel Xeon).", "r²SCAN single point with electric field gradients on a coarser k-mesh as a check (8 atoms, 1,620 k-points): 37 s on 4 vCPUs (Intel Xeon).", "r²SCAN single point (8 atoms, 768 k-points): 23 s on 4 vCPUs (AMD EPYC).", "Together these used 7.8 vCPU-minutes."]}}